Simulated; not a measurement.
{"title": "CH₃F breaking its C–F bond, on bare Ag(111)", "sort": "an etchant's dissociation", "process": "chemical etching, by neutral molecules or atoms in a vacuum, with no ions, light or solvent", "equation": "the surface + CH₃F(g) → CH₃ (on 2 Ag) + F (on 3 Ag)", "notation": "A star marks an atom that is bound to the rest of the solid, a dot a dangling bond, and (g) one molecule or atom in the gas.", "surface": "bare Ag(111).", "molecules": ["CH₃F, fluoromethane"], "series": [{"series": "A molecule breaks one of its bonds on a bare surface (the surface: bare Ag(111))", "what_changes": "the etchant", "here": "CH₃F"}, {"series": "A molecule breaks one of its bonds on a bare surface (the etchant: CH₃F)", "what_changes": "the surface and its site", "here": "bare Ag(111)"}], "method": {"slab": "The slab was cut from the bulk crystal, with 4 atomic layers. The lowest 2 are held at the bulk's places. For this record DFT relaxed all but the 32 held atoms of the slab's 64 (Ag₆₄), in a periodic cell of 11.53 by 11.53 Å at 120° (1.15 nm²) that is 25 Å high.", "dft": "Plane-wave PAW DFT, with a cutoff of 570 eV (around which the plane waves fade out), a 4×4 mesh of k-points shifted from Γ by 0.5 and 0.5 of a step, Gaussian smearing of 0.2 eV and a dipole correction. Each gas is one molecule in a box, at the same cutoff. Structures were converged on r²SCAN+rVV10's own forces, to 0.03 eV/Å unless a doubt says otherwise, by our optimiser, in which a learned potential only chooses the next point. Each energy is then a single point with a search for lower electronic states, magnetic ones included. The values in rev-vdW-DF2 and RPBE are such single points on r²SCAN+rVV10's structures, and not those methods' own minima or saddles. RPBE has no dispersion term, so can put a state that dispersion binds, as it does a large adsorbed molecule, far too high.", "search": "Paths were searched with the potential PET-MAD (PET-MAD-S 1.6, learned from r²SCAN without spin), with D3(BJ) added. From 2 choices of reacting atoms it relaxed 106 poses with the bonds half made, tried to climb from 17 of them to saddles, and drove the bonds from 10 other starts, and found 27 paths, repeats included. The choices were of these sorts: with only F drawn to Ag; with F drawn to Ag and C to Ag. 4 of the lowest paths were then tried in DFT. The record gives one that runs downhill from the gas if there is one, and otherwise the lowest, preferring those without side reactions. Each saddle has a negative curvature in DFT, and was followed down on both sides. A lower path, or another reaction altogether, may exist. Any barrier between the gas and the path's start wasn't searched for in DFT. Beside those counts, a second search from 31 new starts, with another learned potential, offered DFT two further paths. The path that is given came from it. The lowest product was sought from poses of the whole gas, and then by 420 relaxations in another learned potential, with the fragments set down at random sites or as in like cases' products. DFT relaxed 4 of the forms that those searches gave. The times that are listed leave out those searches' runs on the potentials.", "zero_point_terms": "They are harmonic, from the vibrations of 6 atoms at and around the reacting bonds, with all the others held.", "warnings": "The optimiser's points go through the program's interface for dynamics, which can warn of a trajectory's energy whenever the search jumps to an unrelated structure. A real change of electronic state at a given structure shows against its single point, and is then listed as a doubt."}, "known_errors": ["This sort of step hasn't been checked against measurements. Where 17 saddles from the same search were set against experiments, mostly for small molecules on silicon and metals, r²SCAN+rVV10's energy from the gas was off by 0.38 eV on average (70% of their mean size), and too low in 16. In a related check of 14 measured bonds of H, O, Cl and I atoms to metals, r²SCAN+rVV10 overbound by a mean 12% (28% in the four with a halogen), where RPBE erred by 5%.", "In a random 44 steps with a whole barrier, a harder search from another seed moved that by a mean 0.04 eV (3%), and lowered no highest saddle by over 0.05 eV, but in two it found only a barrier 0.3 or 0.5 eV (5 or 48%) higher. Of eight with a partial or stray path, it lowered one by 1.05 eV (75% of those barriers' mean). Of 11 with no barrier, it gave a saddle in one. ", "Energies are electronic ones, extrapolated to no smearing, with no zero-point, thermal or entropy terms and no spin–orbit coupling. They hold for this slab and coverage, and the slab's size wasn't varied for this case."], "reacting_bonds": {"mechanism_searched": "One C–F bond parts. The halves were drawn towards open atoms of the surface, but are free to end anywhere, or to part further.", "site_and_mechanism": "with only F drawn to Ag", "bonds_to_break": ["F69–C65"], "pairs_that_the_search_drew_together": ["Ag49–F69"]}, "outcome": "One saddle was found on the path.", "values": [{"quantity": "barrier", "definition": "The energy of the saddle less that of the path's start.", "eV": {"r²SCAN+rVV10": 1.42, "rev-vdW-DF2": 1.51, "RPBE": 1.63}, "agreement": "The slab's 2 methods with dispersion span 0.09 eV, or 6% of r²SCAN+rVV10's value.", "zero_point_term_to_add_eV": {"r²SCAN+rVV10": -0.15}}, {"quantity": "saddle's energy from the gas", "definition": "The energy of the saddle less that of the reactants apart. It's negative where the saddle lies below the gas's level.", "eV": {"r²SCAN+rVV10": 1.16, "rev-vdW-DF2": 1.35, "RPBE": 1.79}, "agreement": "The slab's 2 methods with dispersion agree on the sign, and span 0.19 eV, or 16% of r²SCAN+rVV10's value. RPBE, without dispersion, has the same sign as r²SCAN+rVV10.", "zero_point_term_to_add_eV": {"r²SCAN+rVV10": -0.13}}, {"quantity": "reverse barrier", "definition": "The energy of the saddle less that of the path's end.", "eV": {"r²SCAN+rVV10": 1.22, "rev-vdW-DF2": 0.99, "RPBE": 0.79}, "agreement": "The slab's 2 methods with dispersion span 0.23 eV, or 19% of r²SCAN+rVV10's value.", "zero_point_term_to_add_eV": {"r²SCAN+rVV10": -0.03}}, {"quantity": "largest rise", "definition": "Each method's own largest rise from one state to a later one, between the reactants and the products, among the states that it calculated. In r²SCAN+rVV10 it's from the path's start to the saddle.", "eV": {"r²SCAN+rVV10": 1.42, "rev-vdW-DF2": 1.51, "RPBE": 1.79}, "agreement": "The slab's 2 methods with dispersion span 0.09 eV, or 6% of r²SCAN+rVV10's value.", "zero_point_term_to_add_eV": {"r²SCAN+rVV10": -0.15}}, {"quantity": "adsorption energy", "definition": "The energy of the path's start less that of the reactants apart. It's negative where the gas binds, before it reacts. Only places near the reacting sites were searched.", "eV": {"r²SCAN+rVV10": -0.26, "rev-vdW-DF2": -0.16, "RPBE": 0.16}, "agreement": "The slab's 2 methods with dispersion agree on the sign, and span 0.10 eV, or 38% of r²SCAN+rVV10's value. RPBE, without dispersion, has the opposite sign to r²SCAN+rVV10.", "zero_point_term_to_add_eV": {"r²SCAN+rVV10": 0.02}}, {"quantity": "reaction energy", "definition": "The energy of the path's end less that of the reactants apart. It's negative where the step releases energy. The product is the minimum in which this path ends, and may not be the lowest.", "eV": {"r²SCAN+rVV10": -0.07, "rev-vdW-DF2": 0.36, "RPBE": 1.0}, "agreement": "The slab's 2 methods with dispersion disagree on the sign, and span 0.43 eV. RPBE, without dispersion, has the opposite sign to r²SCAN+rVV10.", "zero_point_term_to_add_eV": {"r²SCAN+rVV10": -0.1}}], "rate_constants": {"about": "log₁₀ of rates in s⁻¹ over one saddle at one site, by harmonic transition-state theory. Each takes its method's energies, and r²SCAN+rVV10's quantum vibrations of the atoms that the zero-point terms cover, with those under 50 cm⁻¹ raised to that. The spread is that of the methods with dispersion. It isn't the whole error, since tunnelling, other paths, anharmonic motion and the other atoms' entropy are left out. None is given where a barrier is too low for the theory, or from a molecule that the method binds by under 3kT. They haven't been checked against measurements, and aren't rates of growth or etching.", "tables": [{"of": "From the gas over the saddle. It's for a free site and an ideal gas at 1 Torr, and holds while adsorbed molecules mostly desorb again. None is given where they would mostly fill the site.", "rates": [{"celsius": 25, "log10_per_second": {"r²SCAN+rVV10": -14.3, "rev-vdW-DF2": -17.6, "RPBE": -25.0}, "spread_in_decades": 3.3}, {"celsius": 250, "log10_per_second": {"r²SCAN+rVV10": -6.2, "rev-vdW-DF2": -8.1, "RPBE": -12.3}, "spread_in_decades": 1.9}, {"celsius": 600, "log10_per_second": {"r²SCAN+rVV10": -1.6, "rev-vdW-DF2": -2.7, "RPBE": -5.3}, "spread_in_decades": 1.1}]}, {"of": "From the path's start over the saddle. The molecule can desorb instead, so this doesn't rank gases by how readily they react.", "rates": [{"celsius": 25, "log10_per_second": {"r²SCAN+rVV10": -9.0, "rev-vdW-DF2": -10.5, "RPBE": null}, "spread_in_decades": 1.5}, {"celsius": 250, "log10_per_second": {"r²SCAN+rVV10": 0.6, "rev-vdW-DF2": -0.3, "RPBE": null}, "spread_in_decades": 0.9}, {"celsius": 600, "log10_per_second": {"r²SCAN+rVV10": 5.8, "rev-vdW-DF2": null, "RPBE": null}}]}, {"of": "Backwards from the path's end over the saddle.", "rates": [{"celsius": 25, "log10_per_second": {"r²SCAN+rVV10": -6.7, "rev-vdW-DF2": -2.8, "RPBE": 0.7}, "spread_in_decades": 3.9}, {"celsius": 250, "log10_per_second": {"r²SCAN+rVV10": 2.3, "rev-vdW-DF2": 4.5, "RPBE": 6.5}, "spread_in_decades": 2.2}, {"celsius": 600, "log10_per_second": {"r²SCAN+rVV10": 7.1, "rev-vdW-DF2": 8.4, "RPBE": 9.6}, "spread_in_decades": 1.3}]}]}, "notes": ["A separate search over sites and conformers found no product of this equation alone that lies more than 0.05 eV below this path's."], "states": {"about": "All of these are r²SCAN+rVV10's, unless a key names another method. An atom's number is its place in the cell, and a bonded neighbour is any atom within about 1.3 times the sum of the covalent radii, which at a saddle can be a mere contact. Energies count from the surface before the step, with any arriving gas far away. An imaginary wavenumber is from DFT's curvature along a direction that the optimiser's model gave, so its size is a lower limit. Stiff vibrations are the harmonic ones above 1300 cm⁻¹, of the atoms around the reacting bonds alone. Atoms' moments are Hirshfeld's. Where a molecule has no bound empty level, its LUMO is a state of its box. A d band's centre is taken from 10 eV below the Fermi level to 5 eV above. The dipole is the whole cell's, and is positive where its positive end is on top.", "in_order": [{"state": "the surface before the step", "is": "a minimum", "bonded_neighbours_Å": {"Ag49": "9 Ag at 2.88 to 2.88"}, "bader_charges_e": {"Ag49": -0.02}, "work_function_eV": 4.51, "d_band_centres_from_the_fermi_level_eV": {"Ag49": -4.42}, "dipole_e_Å": 0.0}, {"state": "the arriving gas", "is": "a molecule of CH₃F", "lengths_Å": {"F69–C65": 1.39}, "stiff_vibrations_per_cm": [1481, 1491, 1491, 3025, 3110, 3112], "bonded_neighbours_Å": {"C65": "H67 1.09, H68 1.09, H66 1.09, F69 1.39", "F69": "C65 1.39"}, "bader_charges_e": {"C65": 0.62, "F69": -0.67}, "homo_lumo_gap_eV": {"r²SCAN+rVV10": 8.36}}, {"state": "the path's start", "is": "a minimum", "energy_eV": -0.26, "lengths_Å": {"F69–C65": 1.4, "Ag49–F69": 3.79}, "stiff_vibrations_per_cm": [1468, 1476, 1479, 3012, 3098, 3121], "bonded_neighbours_Å": {"Ag49": "9 Ag at 2.86 to 2.89", "C65": "H66 1.09, H67 1.09, H68 1.09, F69 1.40", "F69": "C65 1.40"}, "bader_charges_e": {"Ag49": -0.03, "C65": 0.57, "F69": -0.69, "sum over the atoms from the gas": -0.03}, "work_function_eV": 4.12, "dipole_e_Å": 0.25}, {"state": "the saddle", "is": "a saddle", "energy_eV": 1.16, "lengths_Å": {"F69–C65": 2.06, "Ag49–F69": 2.41}, "imaginary_wavenumber_per_cm": 426, "stiff_vibrations_per_cm": [1404, 1406, 3112, 3288, 3305], "bonded_neighbours_Å": {"Ag49": "F69 2.41, 9 Ag at 2.82 to 3.00", "C65": "H66 1.08, H68 1.08, H67 1.08", "F69": "Ag61 2.38, Ag64 2.38, Ag49 2.41"}, "bader_charges_e": {"Ag49": 0.12, "C65": 0.05, "F69": -0.68, "sum over the atoms from the gas": -0.46}, "moments_muB": {"cell": 0.59, "Ag49": 0.0, "C65": 0.46, "F69": 0.02}, "work_function_eV": 4.31, "dipole_e_Å": 0.14, "other_bonds_since_the_reactants": "Ag61–F69 and Ag64–F69 formed"}, {"state": "the path's end", "is": "a minimum", "energy_eV": -0.07, "lengths_Å": {"F69–C65": 3.57, "Ag49–F69": 2.33}, "stiff_vibrations_per_cm": [1419, 1420, 2985, 3063, 3088], "bonded_neighbours_Å": {"Ag49": "F69 2.33, 9 Ag at 2.81 to 3.03", "C65": "H66 1.09, H67 1.09, H68 1.09, Ag53 2.43, Ag54 2.50", "F69": "Ag61 2.30, Ag64 2.30, Ag49 2.33"}, "bader_charges_e": {"Ag49": 0.24, "C65": -0.33, "F69": -0.73, "sum over the atoms from the gas": -1.0}, "work_function_eV": 4.65, "dipole_e_Å": -0.07, "other_bonds_since_the_reactants": "Ag53–C65, Ag54–C65, Ag61–F69 and Ag64–F69 formed"}]}, "structures": {"about": "Positions in Å of the reacting groups and the atoms that hold them, with the vacuum along +z. The minima and saddles are r²SCAN+rVV10's. The slab is periodic in its plane, so two bonded atoms may be printed a cell apart.", "the path's start": "Ag49 0.00 6.66 13.02; Ag53 2.87 6.66 13.05; Ag54 1.43 9.16 13.04; Ag61 -2.89 6.66 13.05; Ag64 -1.44 4.16 13.04; C65 -1.53 6.95 16.36; H66 -1.62 6.78 17.43; H67 -1.56 8.02 16.12; H68 -0.62 6.50 15.96; F69 -2.63 6.34 15.74", "the saddle": "Ag49 0.05 6.69 13.04; Ag53 2.89 6.66 13.04; Ag54 1.44 9.17 13.04; Ag61 -2.95 6.69 13.06; Ag64 -1.45 4.10 13.06; C65 -0.46 6.40 16.41; H66 -1.22 5.96 17.03; H67 -0.48 7.46 16.21; H68 0.44 5.84 16.21; F69 -1.46 5.83 14.70", "the path's end": "Ag49 0.07 6.70 13.03; Ag53 2.87 6.69 13.11; Ag54 1.45 9.15 13.09; Ag61 -2.97 6.71 13.06; Ag64 -1.44 4.07 13.06; C65 1.63 7.55 15.00; H66 0.73 7.02 15.34; H67 1.60 8.56 15.41; H68 2.50 7.06 15.45; F69 -1.46 5.82 14.55"}, "run_times": ["search for the step's paths with the learned potential PET-MAD and D3(BJ) (69 atoms): 1,095 s on 16 vCPUs (Intel Xeon).", "starts for a second search with the learned potential PET-MAD and D3(BJ) (69 atoms): 170 s on 8 vCPUs (AMD EPYC).", "searches for saddles and their ends with a learned potential, and not DFT (69 atoms): 59 s on one shared H100.", "single points on a second search's paths with the learned potential PET-MAD and D3(BJ) (69 atoms): 34 s on 4 vCPUs (AMD EPYC).", "r²SCAN+rVV10 relaxation, with the learned potential PET-MAD choosing the steps, 6 runs (64 to 69 atoms): 266 to 666 s each on 16 vCPUs (AMD EPYC, AMD EPYC 9755, Intel Xeon 6975P-C, Intel Xeon Platinum 8375C, Intel Xeon Platinum 8488C).", "r²SCAN+rVV10 single point, with a search for lower electronic states, 9 runs (64 to 69 atoms): 614 to 2,454 s each on 16 vCPUs (AMD EPYC, AMD EPYC 9755, Intel Xeon, Intel Xeon 6975P-C, Intel Xeon Platinum 8488C).", "r²SCAN+rVV10 relaxation of a molecule in the DFT code, with the learned potential PET-MAD choosing the steps (5 atoms): 12 s on 8 vCPUs (AMD EPYC).", "r²SCAN+rVV10 single point of a molecule in the DFT code, with a search for lower electronic states (5 atoms): 22 s on 8 vCPUs (AMD EPYC).", "r²SCAN+rVV10 search for saddles and their ends in the DFT code, with the learned potential PET-MAD choosing the steps (69 atoms): 5,861 s on 16 vCPUs (AMD EPYC).", "r²SCAN+rVV10 search for saddles and their ends in the DFT code, with the learned potential PET-MAD choosing the steps (69 atoms): 7,586 s on 32 vCPUs (AMD EPYC).", "r²SCAN+rVV10 single point, with a search for lower electronic states, 3 runs (69 atoms): 430 to 1,602 s each on 32 vCPUs (AMD EPYC, AMD EPYC 9755, Intel Xeon).", "rev-vdW-DF2 single point of a molecule in the DFT code, with a search for lower electronic states (5 atoms): 15 s on 8 vCPUs (AMD EPYC).", "RPBE single point of a molecule in the DFT code, with a search for lower electronic states (5 atoms): 9 s on 8 vCPUs (AMD EPYC).", "rev-vdW-DF2 single point, with a search for lower electronic states (64 atoms): 396 s on 16 vCPUs (AMD EPYC).", "RPBE single point, with a search for lower electronic states (64 atoms): 345 s on 16 vCPUs (AMD EPYC).", "rev-vdW-DF2 single points on 3 structures in the DFT code, with a search for lower electronic states (69 atoms): 1,424 s on 32 vCPUs (AMD EPYC 9755).", "RPBE single points on 3 structures in the DFT code, with a search for lower electronic states (69 atoms): 716 s on 32 vCPUs (AMD EPYC).", "r²SCAN+rVV10 force constants by finite differences in the DFT code, 3 runs (64 to 69 atoms): 695 to 3,906 s each on 16 vCPUs (AMD EPYC 9755, Intel Xeon, Intel Xeon 6975P-C).", "r²SCAN+rVV10 force constants by finite differences in the DFT code (5 atoms): 70 s on 8 vCPUs (AMD EPYC).", "r²SCAN+rVV10 force constants by finite differences in the DFT code (69 atoms): 2,517 s on 32 vCPUs (AMD EPYC)."]}